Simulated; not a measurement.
{"case": "As in place of Si at the interface of HfSi₂(010) on Si(001)", "method": "The results below are calculated by density functional theory, and not measured. Each follows the name of its functional. The learned potential PET-MAD relaxed 249 starting structures. From its lowest, undistorted sites and displacements of the best, r²SCAN in our DFT code (PAW, 500 eV, Gaussian smearing of 0.1 eV) relaxed 26 to 0.02 eV/Å on a shifted 3×3 k-mesh, and gave the listed sites' values on 6×6. The slab has a dipole correction. Its two ends are held, at the distance that PET-MAD's relaxation or else the clean cell gave, unless r²SCAN's stress across it was over 0.3 GPa and so reset that. HSE06, also in our DFT code, ran on the whole cell at r²SCAN's structures. Its value is its difference from r²SCAN on 4×4, added to r²SCAN's. Taking that on 3×3 instead moves the energies and shifts that are given by up to 0.03 eV. For 1 of HSE06's sites our DFT code warned that a state with a gap or unpaired electrons might lie lower, which wasn't pursued. Band edges are the bulk crystal's in the same functional, placed in the cell by the potential at its atoms. For the lower density, only each region's lowest site, and any undistorted rival of a distorted one, were relaxed again by r²SCAN in a wider cell, with spin where they had it and values on 2×2. The meshes leave a change of under about 0.03 eV between the densities unresolved. A site has spin only where a moment is given. Nothing has spin–orbit coupling.", "check_against_measurements": "This method failed its check against measurements: r²SCAN missed 14 segregation and partition energies at silicides and germanides by 0.46 eV (root mean square), against 0.28 eV for guessing zero, though nearly all of those rest on one study each and about half weren't at equilibrium. Its shifts at the lowest site missed 22 measured changes in the effective barrier, mostly at unknown densities of dopant, by 0.26 eV, against 0.29 eV for guessing no change, and had the right sign for only 11 of the 15 that were 0.1 eV or more. No measurement tested the segregation energy from the semiconductor's interior, which site is lowest, the barriers themselves, or any value in HSE06 or at the lower density.", "numerical_checks": "In 24 cases at contacts, r²SCAN single points in VASP came within 0.08 eV of our DFT code's for one segregation energy each and any shift, and a finer k-mesh moved those by up to 0.04 eV. A longer search found no lower site for that energy but for a form of Se in Si that only a dense sheet can take. A slab thinner by a fifth moved four dopants' energies at one contact by up to 0.07 eV from the semiconductor's interior and 0.13 eV from the metal's.", "limits": "This is one ordered interface at 0 K, with one dopant atom in each cell. It has no steps, dislocations, vacancies, clusters or second phases, which can dominate a real sample, and nothing tests whether so much of the dopant would dissolve.", "interface": "Calculated figures here are r²SCAN's, unless another method is named. HfSi₂ (C49, space group Cmcm, with a = 3.66, b = 14.59 and c = 3.64 Å before straining) is laid with its (010) face on Si(001), and its [1 0 0] direction along the semiconductor's [1 1 0]. The semiconductor has r²SCAN's own lattice, and the contact is strained to fit it, by +5.3% along that direction and +5.7% across it. That leaves it under a mean tension of 8.8 GPa, which a relaxed film lacks. That stress lowers a dopant's energy inside the contact by about 0.28 eV for each 5 Å³ that it adds, and does the opposite for one that shrinks the crystal. This orientation was picked because it fits a small cell, and needn't be the one in which a real film grows. The Si ends in a plane of 4 Si, with 2 bonds between those atoms. The next plane has 4 Hf, and the one over it 4 Si. The bonds from the semiconductor to the contact, up to 1.2 times the sum of the covalent radii, are 12 Si–Hf of 2.75 to 2.96 Å and 4 Si–Si of 2.64 Å. The slab has 30 Å of the semiconductor under 15 Å of the contact. The contact's far face is held on the strained crystal's sites, and is bare. Hydrogen closes every bond of the semiconductor's far face. The learned potential PET-MAD searched over where each crystal ends and how the two lie, with single atoms of Hf and Si added or removed, and r²SCAN relaxed 7 of its lowest structures. The lowest of those was taken. Short anneals with that potential then found no lower arrangement of the same atoms. The search may have missed a lower structure, and kept only abrupt ones, so any mixing or further reaction of the two crystals is left out. The structure wasn't compared with a measured one.", "definitions": "The segregation energy is that of the cell with As on the lowest site found at the interface, less that with it on the lowest found in one side's interior, both in place of Si. It is negative where the dopant prefers the interface, which reaches from about 3.7 Å under the boundary to 4.6 Å over it. The boundary is the height at which Si, below, meets HfSi₂. The energies in sites count from that lowest site at the interface. Every cell is neutral and has one dopant, so in an interior too the dopants form a sheet. Its carriers can pass to the other side, 1 to 2 nm away, so that reference isn't a bulk crystal's at a set Fermi level. The shift is the doped cell's barrier for electrons less the clean cell's, from the electrostatic potential at the deep atoms of each side, so that it includes any band bending in the first 1 to 2 nm. The barrier for holes changes by as much the other way. A barrier lies between the Fermi level and a band edge of bulk Si, and is negative where the Fermi level is in that band. As was also tried in place of Hf or as an interstitial, with DFT only where the potential put that near the lowest. Sites that replace different atoms are compared at the chemical potentials that the crystals Si and HfSi₂ set.", "warnings": ["In r²SCAN the fit leaves HfSi₂ under a mean tension of 8.8 GPa, which can move a misfitting dopant's energy there by tenths of an eV from a relaxed film's.", "Some of these results are doubtful; see the notes after them."], "dopant_density_in_1e14_per_cm2": 1.69, "segregation_energy_eV": {"from the interior of Si": {"r2SCAN": -0.67, "HSE06": -0.8}, "from the interior of HfSi₂": {"r2SCAN": 0.03, "HSE06": 0.0}}, "electron_barrier_shift_eV": {"r2SCAN": -0.05, "HSE06": -0.07}, "lowest_site_at_the_interface": {"relaxed_in": "r2SCAN", "place": "the second atomic layer of HfSi₂", "sort": "in place of Si", "height_over_the_boundary_A": 0.4, "neighbours": "4 Hf at 2.71 Å", "replaces_atom": 102, "moved_off_that_site_A": 0.8}, "partition_energy_eV": {"inside HfSi₂ less inside Si": {"r2SCAN": -0.7, "HSE06": -0.81}}, "barriers_eV": {"r2SCAN": {"clean": {"for electrons": 0.15, "for holes": 0.63}, "doped": {"for electrons": 0.1, "for holes": 0.68}}, "HSE06": {"clean": {"for electrons": 0.28, "for holes": 0.88}, "doped": {"for electrons": 0.21, "for holes": 0.95}}}, "at_a_lower_density_in_r2SCAN": {"dopant_density_in_1e14_per_cm2": 0.42, "segregation_energy_eV": {"from the interior of Si": -0.79, "from the interior of HfSi₂": -0.07}, "electron_barrier_shift_eV": -0.02, "neighbours_at_the_interface": "4 Hf at 2.71 Å"}, "sites": [{"relaxed_in": "r2SCAN", "place": "the interior of Si", "sort": "in place of Si", "height_over_the_boundary_A": -15.8, "neighbours": "4 Si at 2.44 Å", "replaces_atom": 44, "counts_as_the_interface": false, "energy_eV": {"r2SCAN": 0.67, "HSE06": 0.8}, "raises_the_upper_ends_levels_against_the_lowers_by_eV": {"r2SCAN": 0.21}}, {"relaxed_in": "r2SCAN", "place": "the seventh atomic layer of Si", "sort": "in place of Si", "height_over_the_boundary_A": -9.0, "neighbours": "4 Si at 2.44 Å", "replaces_atom": 49, "counts_as_the_interface": false, "energy_eV": {"r2SCAN": 0.66}, "raises_the_upper_ends_levels_against_the_lowers_by_eV": {"r2SCAN": 0.16}}, {"relaxed_in": "r2SCAN", "place": "the third atomic layer of Si", "sort": "in place of Si", "height_over_the_boundary_A": -3.6, "neighbours": "4 Si at 2.41 to 2.47 Å", "replaces_atom": 86, "counts_as_the_interface": true, "energy_eV": {"r2SCAN": 0.47, "HSE06": 0.53}, "electron_barrier_shift_eV": {"r2SCAN": -0.2, "HSE06": -0.32}}, {"relaxed_in": "r2SCAN", "place": "the first atomic layer of Si", "sort": "in place of Si", "height_over_the_boundary_A": -1.1, "neighbours": "3 Si at 2.38 to 2.41 Å and 2 Hf at 2.79 Å", "replaces_atom": 88, "counts_as_the_interface": true, "energy_eV": {"r2SCAN": 0.4}, "electron_barrier_shift_eV": {"r2SCAN": -0.12}}, {"relaxed_in": "r2SCAN", "place": "the second atomic layer of HfSi₂", "sort": "in place of Si", "height_over_the_boundary_A": 0.4, "neighbours": "4 Hf at 2.71 Å", "replaces_atom": 102, "moved_off_that_site_A": 0.8, "counts_as_the_interface": true, "energy_eV": {"r2SCAN": 0.0, "HSE06": 0.0}, "electron_barrier_shift_eV": {"r2SCAN": -0.05, "HSE06": -0.07}}, {"relaxed_in": "r2SCAN", "place": "the third atomic layer of HfSi₂", "sort": "in place of Si", "height_over_the_boundary_A": 2.8, "neighbours": "2 Si at 2.76 to 2.78 Å and 6 Hf at 2.77 to 2.85 Å", "replaces_atom": 104, "counts_as_the_interface": true, "energy_eV": {"r2SCAN": 0.02, "HSE06": -0.04}, "electron_barrier_shift_eV": {"r2SCAN": -0.05, "HSE06": -0.07}}, {"relaxed_in": "r2SCAN", "place": "the third atomic layer of HfSi₂", "sort": "in place of Si", "height_over_the_boundary_A": 3.0, "neighbours": "2 Si at 2.63 Å and 6 Hf at 2.82 to 2.86 Å", "replaces_atom": 110, "counts_as_the_interface": true, "energy_eV": {"r2SCAN": 0.33}, "electron_barrier_shift_eV": {"r2SCAN": -0.05}}, {"relaxed_in": "r2SCAN", "place": "the interior of HfSi₂", "sort": "in place of Si", "height_over_the_boundary_A": 5.6, "neighbours": "4 Si at 2.80 to 2.81 Å and 4 Hf at 2.80 to 2.83 Å", "replaces_atom": 106, "counts_as_the_interface": false, "energy_eV": {"r2SCAN": 0.0}}, {"relaxed_in": "r2SCAN", "place": "the interior of HfSi₂", "sort": "in place of Si", "height_over_the_boundary_A": 5.6, "neighbours": "4 Hf at 2.80 to 2.82 Å and 4 Si at 2.80 to 2.81 Å", "replaces_atom": 105, "counts_as_the_interface": false, "energy_eV": {"r2SCAN": -0.03, "HSE06": 0.0}}], "change_in_an_electrons_potential_energy": {"about": "In r²SCAN, with the dopant on that lowest site: the median over the other atoms in slices of 4 Å, against the deep atoms of Si.", "height_over_the_boundary_A": [-29, -26, -23, -18, -14, -10, -6, -2, 2, 6, 10, 14], "eV": [0.0, 0.0, 0.0, 0.0, 0.0, 0.0, 0.0, 0.0, 0.06, 0.07, 0.05, 0.05]}, "structures": {"about": "Cartesian positions in Å, both relaxed in r²SCAN. The doped one has the lowest site at the interface, and began from PET-MAD's relaxed structure. Atoms count from 1.", "cell": [[7.6993, 0.0, 0.0], [0.0, 7.6993, 0.0], [0.0, 0.0, 60.3765]], "boundary_z": 38.54, "held_atoms": [1, 2, 9, 10, 17, 18, 25, 26, 33, 34, 35, 36, 37, 38, 39, 40, 128, 129, 136, 137, 144, 145, 152, 153], "clean": ["Si 1.606 5.770 7.875", "Si 1.954 7.694 9.160", "Si 3.875 3.845 10.519", "Si 3.838 5.770 11.879", "Si 5.763 1.921 13.240", "Si 5.766 3.845 14.601", "Si 7.691 7.695 15.962", "Si 7.691 1.921 17.324", "Si 1.605 1.920 7.875", "Si 1.954 3.845 9.160", "Si 3.875 7.695 10.519", "Si 3.838 1.921 11.879", "Si 5.763 5.770 13.240", "Si 5.766 7.695 14.601", "Si 7.691 3.845 15.962", "Si 7.691 5.770 17.323", "Si 5.456 5.770 7.874", "Si 5.803 7.695 9.159", "Si 0.025 3.845 10.519", "Si 7.687 5.770 11.879", "Si 1.913 1.921 13.239", "Si 1.916 3.845 14.601", "Si 3.841 7.695 15.962", "Si 3.841 1.921 17.324", "Si 5.455 1.921 7.874", "Si 5.804 3.845 9.159", "Si 0.025 7.695 10.519", "Si 7.687 1.920 11.879", "Si 1.913 5.770 13.240", "Si 1.916 7.695 14.601", "Si 3.841 3.845 15.962", "Si 3.841 5.770 17.323", "H 0.133 5.771 7.672", "H 2.173 5.770 6.502", "H 2.171 1.922 6.502", "H 0.132 1.921 7.674", "H 6.021 5.772 6.500", "H 3.982 5.769 7.673", "H 3.981 1.922 7.673", "H 6.020 1.919 6.500", "Si 1.917 5.771 18.685", "Si 1.917 7.695 20.046", "Si 3.842 3.846 21.408", "Si 3.842 5.771 22.770", "Si 5.767 1.921 24.130", "Si 5.767 3.845 25.492", "Si 7.692 7.698 26.854", "Si 7.692 1.921 28.219", "Si 1.918 5.771 29.572", "Si 1.918 7.691 30.938", "Si 3.843 3.849 32.299", "Si 1.916 1.921 18.685", "Si 1.917 3.846 20.046", "Si 3.842 7.695 21.408", "Si 3.842 1.921 22.769", "Si 5.767 5.771 24.132", "Si 5.767 7.697 25.493", "Si 7.692 3.844 26.854", "Si 7.692 5.771 28.212", "Si 1.918 1.922 29.582", "Si 1.918 3.852 30.938", "Si 3.843 7.694 32.299", "Si 5.766 5.771 18.685", "Si 5.766 7.695 20.046", "Si 7.691 3.846 21.408", "Si 7.691 5.771 22.770", "Si 1.917 1.921 24.130", "Si 1.917 3.845 25.492", "Si 3.842 7.698 26.854", "Si 3.843 1.921 28.219", "Si 5.768 5.771 29.572", "Si 5.768 7.691 30.938", "Si 7.693 3.850 32.299", "Si 5.766 1.921 18.685", "Si 5.767 3.846 20.046", "Si 7.691 7.695 21.408", "Si 7.692 1.921 22.769", "Si 1.917 5.771 24.132", "Si 1.918 7.697 25.493", "Si 3.842 3.844 26.854", "Si 3.843 5.771 28.212", "Si 5.768 1.922 29.582", "Si 5.768 3.852 30.938", "Si 7.693 7.694 32.299", "Si 3.843 5.771 33.668", "Si 5.768 1.922 35.003", "Si 5.768 3.859 36.389", "Si 7.693 0.765 37.524", "Si 3.843 1.922 33.651", "Si 5.768 5.772 35.034", "Si 5.768 7.685 36.388", "Si 7.693 3.079 37.524", "Si 7.693 5.772 33.668", "Si 1.919 1.922 35.003", "Si 1.919 3.859 36.389", "Si 3.843 0.765 37.524", "Si 7.693 1.922 33.651", "Si 1.918 5.772 35.034", "Si 1.919 7.685 36.388", "Si 3.843 3.078 37.524", "Hf 5.768 0.003 39.339", "Si 3.844 5.771 39.687", "Hf 3.845 3.861 42.134", "Si 5.769 5.771 41.339", "Si 3.845 5.771 44.173", "Si 5.770 3.844 44.168", "Hf 5.768 3.840 39.340", "Si 3.844 1.921 39.880", "Hf 3.845 7.681 42.134", "Si 5.769 1.922 41.441", "Si 3.845 1.922 44.180", "Si 5.769 0.000 44.168", "Hf 1.919 0.003 39.339", "Si 7.693 5.771 39.689", "Hf 7.694 3.861 42.134", "Si 1.920 5.771 41.339", "Si 7.695 5.771 44.173", "Si 1.920 3.844 44.168", "Hf 1.919 3.840 39.340", "Si 7.694 1.921 39.880", "Hf 7.694 7.681 42.134", "Si 1.920 1.922 41.441", "Si 7.695 1.922 44.180", "Si 1.920 0.000 44.168", "Hf 5.770 5.772 46.241", "Si 3.846 3.846 46.912", "Hf 3.846 1.922 49.110", "Hf 5.772 3.848 53.197", "Si 3.847 1.923 53.877", "Si 5.771 3.848 48.472", "Si 3.847 3.848 51.180", "Si 5.771 1.923 51.184", "Hf 5.770 1.922 46.235", "Si 3.846 7.697 46.912", "Hf 3.846 5.772 49.110", "Hf 5.772 7.697 53.197", "Si 3.847 5.773 53.877", "Si 5.771 7.696 48.472", "Si 3.847 7.696 51.180", "Si 5.771 5.773 51.183", "Hf 1.921 5.772 46.241", "Si 7.695 3.846 46.912", "Hf 7.696 1.922 49.110", "Hf 1.922 3.848 53.197", "Si 7.697 1.923 53.877", "Si 1.921 3.848 48.472", "Si 7.696 3.848 51.180", "Si 1.921 1.923 51.184", "Hf 1.921 1.922 46.235", "Si 7.695 7.697 46.912", "Hf 7.696 5.772 49.110", "Hf 1.922 7.697 53.197", "Si 7.697 5.773 53.877", "Si 1.921 7.696 48.472", "Si 7.696 7.696 51.180", "Si 1.921 5.773 51.183"], "doped": ["Si 1.606 5.770 7.857", "Si 1.954 7.694 9.142", "Si 3.875 3.845 10.500", "Si 3.839 5.770 11.860", "Si 5.764 1.920 13.221", "Si 5.768 3.845 14.581", "Si 7.693 7.695 15.942", "Si 7.694 1.920 17.304", "Si 1.605 1.920 7.857", "Si 1.954 3.845 9.142", "Si 3.875 7.695 10.501", "Si 3.839 1.920 11.860", "Si 5.764 5.770 13.221", "Si 5.768 7.695 14.581", "Si 7.693 3.845 15.942", "Si 7.694 5.770 17.303", "Si 5.456 5.770 7.856", "Si 5.803 7.695 9.141", "Si 0.025 3.845 10.501", "Si 7.688 5.770 11.860", "Si 1.914 1.920 13.220", "Si 1.918 3.845 14.581", "Si 3.843 7.695 15.942", "Si 3.844 1.920 17.304", "Si 5.455 1.921 7.856", "Si 5.804 3.845 9.141", "Si 0.024 7.695 10.500", "Si 7.688 1.920 11.860", "Si 1.914 5.770 13.221", "Si 1.918 7.695 14.581", "Si 3.843 3.845 15.942", "Si 3.844 5.770 17.303", "H 0.133 5.771 7.654", "H 2.173 5.770 6.484", "H 2.171 1.922 6.484", "H 0.132 1.921 7.656", "H 6.021 5.772 6.482", "H 3.982 5.769 7.655", "H 3.981 1.922 7.655", "H 6.020 1.919 6.482", "Si 1.920 5.770 18.664", "Si 1.921 7.694 20.025", "Si 3.846 3.846 21.387", "Si 3.846 5.770 22.750", "Si 5.771 1.920 24.106", "Si 5.772 3.843 25.470", "Si 7.696 7.699 26.831", "Si 7.696 1.921 28.200", "Si 1.922 5.771 29.544", "Si 1.922 7.686 30.913", "Si 3.845 3.856 32.277", "Si 1.920 1.920 18.665", "Si 1.921 3.845 20.025", "Si 3.846 7.694 21.387", "Si 3.846 1.920 22.746", "Si 5.772 5.770 24.111", "Si 5.772 7.697 25.469", "Si 7.696 3.842 26.832", "Si 7.696 5.770 28.186", "Si 1.923 1.921 29.561", "Si 1.922 3.855 30.912", "Si 3.845 7.685 32.277", "Si 5.769 5.770 18.664", "Si 5.770 7.694 20.025", "Si 7.695 3.846 21.386", "Si 7.696 5.770 22.749", "Si 1.921 1.920 24.106", "Si 1.921 3.843 25.470", "Si 3.847 7.698 26.830", "Si 3.846 1.921 28.196", "Si 5.770 5.771 29.543", "Si 5.768 7.686 30.913", "Si 7.695 3.855 32.269", "Si 5.769 1.920 18.665", "Si 5.770 3.845 20.025", "Si 7.695 7.694 21.386", "Si 7.696 1.920 22.746", "Si 1.921 5.770 24.111", "Si 1.921 7.697 25.470", "Si 3.847 3.843 26.830", "Si 3.846 5.771 28.184", "Si 5.769 1.921 29.562", "Si 5.768 3.856 30.913", "Si 7.695 7.687 32.270", "Si 3.844 5.770 33.663", "Si 5.772 1.921 34.958", "Si 5.778 3.839 36.350", "Si 7.692 0.753 37.537", "Si 3.845 1.921 33.614", "Si 5.778 5.770 35.021", "Si 5.778 7.702 36.348", "Si 7.692 3.088 37.538", "Si 7.695 5.771 33.647", "Si 1.916 1.922 34.957", "Si 1.909 3.839 36.350", "Si 3.844 0.781 37.451", "Si 7.693 1.922 33.608", "Si 1.911 5.771 35.023", "Si 1.909 7.704 36.349", "Si 3.843 3.062 37.451", "Hf 5.725 -0.021 39.329", "As 3.842 5.770 38.922", "Hf 3.846 3.808 42.160", "Si 5.698 5.772 41.354", "Si 3.848 5.771 44.182", "Si 5.773 3.844 44.171", "Hf 5.725 3.865 39.329", "Si 3.845 1.922 39.920", "Hf 3.847 7.735 42.160", "Si 5.779 1.922 41.448", "Si 3.847 1.922 44.186", "Si 5.774 0.000 44.171", "Hf 1.961 -0.018 39.329", "Si 7.694 5.771 39.873", "Hf 7.696 3.854 42.120", "Si 1.999 5.771 41.350", "Si 7.698 5.772 44.171", "Si 1.919 3.844 44.171", "Hf 1.961 3.861 39.328", "Si 7.694 1.922 39.878", "Hf 7.697 7.688 42.119", "Si 1.913 1.921 41.449", "Si 7.697 1.922 44.185", "Si 1.919 0.000 44.171", "Hf 5.770 5.771 46.243", "Si 3.847 3.847 46.917", "Hf 3.847 1.922 49.111", "Hf 5.772 3.848 53.197", "Si 3.847 1.923 53.877", "Si 5.774 3.847 48.475", "Si 3.846 3.847 51.181", "Si 5.773 1.923 51.184", "Hf 5.770 1.922 46.242", "Si 3.847 7.696 46.917", "Hf 3.847 5.771 49.110", "Hf 5.772 7.697 53.197", "Si 3.847 5.773 53.877", "Si 5.773 7.696 48.475", "Si 3.846 7.696 51.181", "Si 5.774 5.773 51.184", "Hf 1.924 5.772 46.243", "Si 7.696 3.849 46.917", "Hf 7.697 1.922 49.113", "Hf 1.922 3.848 53.197", "Si 7.697 1.923 53.877", "Si 1.920 3.847 48.476", "Si 7.696 3.848 51.182", "Si 1.924 1.923 51.184", "Hf 1.923 1.922 46.242", "Si 7.696 7.695 46.917", "Hf 7.697 5.772 49.111", "Hf 1.922 7.697 53.197", "Si 7.697 5.773 53.877", "Si 1.920 7.696 48.476", "Si 7.696 7.695 51.182", "Si 1.924 5.773 51.184"]}, "notes_on_the_results": {"warnings": ["On some of the other sites r²SCAN's Fermi level reaches a band edge, which limits their shifts."]}, "run_times": ["r²SCAN relaxation in our DFT code, 27 runs (156 to 157 atoms): 180 to 461 s each on 16 vCPUs (AMD EPYC, Intel Xeon).", "search of the dopant's sites with the learned potential PET-MAD (156 atoms): 618 s on 16 vCPUs (AMD EPYC).", "r²SCAN single point in our DFT code, 26 runs (2 to 156 atoms): 3 to 751 s each on 16 vCPUs (AMD EPYC, Intel Xeon).", "run in our DFT code that needed a larger machine, 11 runs (156 to 624 atoms): 159 to 1,038 s each on 32 vCPUs (AMD EPYC).", "HSE06 single point in our DFT code, 6 runs (156 atoms): 493 to 619 s each on 60 vCPUs (Intel Xeon).", "HSE06 single point in our DFT code, 6 runs (156 atoms): 278 to 410 s each on 32 vCPUs (AMD EPYC).", "run in our DFT code that needed a larger machine, 5 runs (624 atoms): 899 to 1,416 s each on 60 vCPUs (Intel Xeon).", "r²SCAN relaxation in our DFT code, 5 runs (624 atoms): 726 to 1,330 s each on 60 vCPUs (Intel Xeon).", "r²SCAN single point in our DFT code, 5 runs (624 atoms): 341 to 732 s each on 60 vCPUs (Intel Xeon).", "r²SCAN band edges of a bulk crystal in our DFT code, 2 runs (2 atoms): 5 s each on 16 vCPUs (AMD EPYC).", "HSE06 band edges of a bulk crystal in our DFT code (2 atoms): 7 s on 16 vCPUs (AMD EPYC)."]}